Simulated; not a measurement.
{"formula": "Bi2MgTiO6", "space_group": "P1", "property": "lattice thermal conductivity", "of": {"temperature_K": 300}, "method": {"name": "the phonons' Boltzmann equation with three-phonon, four-phonon and isotope scattering, and wave-like tunnelling between branches, on forces from r²SCAN", "program": "The DFT code, phono3py 4.13 and FourPhonon 1.3, with our own scripts for the force constants", "known_error": "In our tests near 300 K, some in PBEsol, crystals that were too anharmonic for this method or had imaginary modes came out at 0.3 to 4 times the measured value."}, "notes": ["The crystal is taken as perfectly ordered, and any mixing of its elements on one kind of site, as in a solid solution, would usually lower the conductivity, and greatly if their masses differ widely.", "An element's sites are numbered in the order in which the structure lists them.", "Wavevectors q are in the reciprocal axes of the conventional cell.", "The vibrations are calculated without spin–orbit coupling, which can shift them with such heavy atoms.", "The remaining notes are on the crystal's structure and ground state.", "With spin–orbit coupling a gap in r²SCAN is usually too narrow, so it needn't be nearer the real one than the gap without."], "caution": "Some of these results are doubtful; see the notes after them.", "values": {"conductivity_W_per_m_K": null}, "structure": {"cell": {"a": 5.42, "b": 5.426, "c": 5.935, "alpha": 62.75, "beta": 64.53, "gamma": 88.65}, "sites": [["Bi", "1a", 0, 0, 0], ["Bi", "1a", 0.4697, 0.5579, -0.0047], ["Mg", "1a", 0.3232, 0.8434, 0.4232], ["Ti", "1a", 0.8179, 0.3208, 0.409], ["O", "1a", 0.1292, 0.644, 0.3057], ["O", "1a", 0.144, 0.1694, 0.2811], ["O", "1a", 0.1557, 0.6868, 0.8373], ["O", "1a", 0.6428, 0.646, 0.3012], ["O", "1a", 0.6451, 0.1497, 0.2929], ["O", "1a", 0.6525, 0.1139, 0.7907]], "relaxed_in": "r²SCAN", "starting_structure": "a calculated one from the Alexandria database"}, "ground_state": {"method": "r²SCAN", "program": "dft", "energy_above_hull_meV_per_atom": 25, "magnetic_order": "none"}, "notes_on_the_results": {"notes": ["The conductivity isn't settled, since at 300 K the calculated widths of its phonons are on average 9.1% of their frequencies, and we trust this perturbation theory only up to 8%. The fitted force constants give no imaginary phonon.", "The solution itself came to 1.25 W/(m K), as a mean over directions. That and the figures below may be far off, and count as no values. In our tests, crystals that were too anharmonic mostly came out at 0.4 to 0.9 times their measured conductivities, but CuI at 4 times. The force constants were fitted to the forces in 296 randomly displaced supercells, with Born charges found by perturbation theory with r²SCAN.", "By direction, the solution came to 1.41 W/(m K) along a, 1.38 along b and 1.12 along c, and its principal values are 0.96, 1.29 and 1.51. The lowest lies 6° from the normal to a and b.", "The heat capacity is 2.39 MJ/(m³ K). In displacements as large as classical thermal motion's, the cubic forces are 15% of the harmonic ones. The strongest bonds set that figure, which says little of a loosely held atom. Over all the modes, most of which carry little heat, the phonons' widths are on average 9.1% of their frequencies. Four-phonon collisions make 26% of the scattering of those that carry the heat.", "Half of the heat is carried by phonons below 83 cm⁻¹, and nine tenths below 524, in a spectrum that reaches 795. Half is carried by free paths of over 0.94 nm, in modes that hold 6.1% of the heat capacity. Half is carried by phonons that are faster than 2.0 km/s, and half by those that live longer than 0.62 ps. These medians follow whichever modes still carry the heat, so more scattering can raise them.", "By frequency, in steps of 100 cm⁻¹ from zero, the shares of the heat are 53, 13, 10, 8, 5, 4 and 5%, with 2% above 700. By branch, counted from the lowest at each wavevector, the first 6 carry 14, 19, 13, 4, 2 and 2%, and the other 24 together 45%.", "These are the 8 modes with the largest shares of the heat on this mesh of 1,089 wavevectors, each with its number of equivalent wavevectors, its frequency, speed and lifetime, and their joint share: branch 3 at q = (1/11, 0, 0), ×2, 30 cm⁻¹, 4.5 km/s, 8.0 ps, 2.3%; branch 1 at q = (0, 1/11, 1/11), ×2, 16 cm⁻¹, 2.6 km/s, 23 ps, 2.1%; branch 2 at q = (0, 1/11, 1/11), ×2, 16 cm⁻¹, 2.4 km/s, 21 ps, 1.7%; branch 2 at q = (1/11, 0, 0), ×2, 15 cm⁻¹, 2.3 km/s, 20 ps, 1.6%; branch 2 at q = (1/11, 0, 1/9), ×2, 20 cm⁻¹, 2.6 km/s, 14 ps, 1.4%; branch 3 at q = (1/11, 1/11, 1/11), ×2, 35 cm⁻¹, 4.2 km/s, 5.5 ps, 1.4%; branch 3 at q = (0, 1/11, 1/11), ×2, 28 cm⁻¹, 4.0 km/s, 5.8 ps, 1.3%; branch 3 at q = (0, 1/11, −2/99), ×2, 32 cm⁻¹, 4.3 km/s, 3.9 ps, 1.1%. The modes nearest Γ also stand for the longer waves that the mesh misses, so their shares, and those of the lowest frequencies, depend on the mesh. The four-phonon rates are sampled at random, so the lifetime and share of a mode that is scattered mostly that way can be far off.", "It would be 29% higher without four-phonon scattering, the same with one isotope of each element, and the same by relaxation times, which treat every collision as resisting the flow. Tunnelling between modes gives 45% of it, or 0.57 W/(m K), which is left out of the shares of the heat above. Our own correction for the longest sound waves, which phono3py's mesh samples poorly, gives 5% of the conductivity. In grains of 100 nm, whose walls scatter every phonon, it is 1.20 W/(m K), or 96% as much. That includes 0.57 W/(m K) of tunnelling, which was calculated again with the walls' scattering added to the modes' widths. Of the heat in those grains, tunnelling aside, half is carried below 112 cm⁻¹ and nine tenths below 537, and the lowest three branches carry 42%. With tunnelling, the conductivity within such a grain is 1.34 W/(m K) along a, 1.32 along b and 1.08 along c. Tunnelling isn't calculated again for the mean values without four-phonon scattering and with one isotope of each element, but is held at 0.57 W/(m K).", "By the fitted force constants, the lowest optical mode at Γ is 57 cm⁻¹, moving the atoms mostly along c, with 79% of its kinetic energy on Bi (41% on Bi1 and 38% on Bi2) and 21% on O; and the lowest mode of the waves that double the cell, at q = (0, 0, 1/2), is 32 cm⁻¹, moving the atoms mostly along a, with 86% of its kinetic energy on Bi (64% on Bi1 and 22% on Bi2). Under 40 cm⁻¹ the fit can be off by tens of cm⁻¹, and can hide a weak instability. A mode can be low because its atoms are heavy, so these shares needn't show which atom is held most loosely.", "At 300 K its phonons are strongly damped. Heat then also shifts their frequencies, which is left out, and can change the value by a third or more.", "A separate calculation of its harmonic spectrum, by frozen waves, found no imaginary mode at its own wavevectors.", "The remaining notes are on the crystal's structure and ground state.", "Another structure of this formula, one from the Materials Project in space group R3, lies 11 meV per atom below the crystal.", "Without spin–orbit coupling, a wide gap in r²SCAN of an oxide of Bi is typically within about 10% of the measured edge of absorption."]}, "run_times": {"this_property": ["Drawing of randomly displaced supercells: 3 s on 4 vCPUs (AMD EPYC).", "r²SCAN single point, 274 runs: from 6 s (30 atoms, 4 k-points) to 65 s (40 atoms, 12 k-points) on 4 vCPUs, summing to 94 min.", "r²SCAN single point, 26 runs (50 atoms): from 6 s (2×2×2 k-mesh) to 16 s (12 k-points) on 16 vCPUs, summing to 4.2 min.", "r²SCAN DFPT permittivity and Born charges with their ground state (10 atoms, 72 k-points, further k-points of its own for the field's response): 20 s on 16 vCPUs (AMD EPYC).", "phono3py and FourPhonon, phonon Boltzmann transport with three-phonon scattering and randomly sampled four-phonon processes, after a fit of force constants to given forces (10 atoms, 1,089 three-phonon q-points): 18 min on 16 vCPUs (Intel Xeon).", "Together these used 12 vCPU-hours."]}}